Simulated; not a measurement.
{"formula": "Y2ScHfP4", "space_group": "P2/m", "property": "orbital make-up of the electronic states", "method": {"name": "r²SCAN, with Löwdin's projections of the states", "program": "our DFT code", "known_error": "In our tests on 61 crystals, our DFT code and VASP agreed within 0.05 eV on a centre and 1 point on a share nine times in ten, but another choice of orbitals often changes a share by 10 to 60% of itself, and typically moves a centre by 0.1 eV, or by 0.3 for an early metal's d and 0.7 for a metal's p."}, "notes": ["Our DFT code projects the states on free atoms' orbitals, made orthogonal by Löwdin's method, and our own script averages over energy, so counts and shares are approximate.", "A shell's centre is the mean energy of the middle 80% of its filled states, over all its element's atoms, and its marks are the means around their 10% and 90% points. Its count includes its share of the bonds, so a formally empty shell has one too.", "Energies are from the Fermi level, and states are counted down to −17 eV. A shell may have gaps between its marks, so its centre is a mean and needn't be a level. Weight in a distant band can pull a mark far out, and the centre too.", "Densities of states are of both spins, and are converged to about 5%, except beside narrow peaks and in dips. Those at the Fermi level are averaged over about 0.1 eV, so beside a steep edge they take in its tail.", "The rest of the states lies in shells that aren't named, such as most elements' outer s, or in no orbital, as between the atoms. Most metals' empty p shells aren't projected on, so their neighbours' counts and shares take in part of that weight.", "The d shells of Y and Sc are wide enough to take in part of the neighbours' states, so their weight in the filled states and at the Fermi level can be too high.", "These states are calculated without spin–orbit coupling, which would split Hf 5d."], "values": {"filled_shells": {"Y 4d": {"electrons_per_atom": 2.1, "centre_eV": null, "lower_mark_eV": null, "upper_mark_eV": -1.3}, "Sc 3d": {"electrons_per_atom": 1.8, "centre_eV": null, "lower_mark_eV": null, "upper_mark_eV": -1.3}, "Hf 5d": {"electrons_per_atom": 2.9, "centre_eV": null, "lower_mark_eV": null, "upper_mark_eV": -1.4}, "P 3p": {"electrons_per_atom": 4.0, "centre_eV": -3.29, "lower_mark_eV": -4.8, "upper_mark_eV": -1.9}}, "states_at_the_fermi_level_per_eV_per_atom": 0.19, "mean_states_per_eV_per_atom_in_ranges_from_the_fermi_level": {"−1.5 to 0 eV": 0.13, "−0.3 to 0 eV": 0.17, "0 to 0.3 eV": 0.26, "0 to 1.5 eV": 0.39}, "shares_at_the_fermi_level_percent": {"Y 4d": 32, "Hf 5d": 26, "P 3p": 19, "Sc 3d": 17, "the rest": 6}, "states_at_the_fermi_level_per_eV_per_atom_of_its_element": {"Y 4d": 0.25, "Sc 3d": 0.26, "Hf 5d": 0.4, "P 3p": 0.074}}, "structure": {"cell": {"a": 6.684, "b": 3.858, "c": 6.699, "beta": 109.31}, "sites": [["Y", "1a", 0, 0, 0], ["Y", "1e", 0.5, 0.5, 0], ["Sc", "1f", 0, 0.5, 0.5], ["Hf", "1g", 0.5, 0, 0.5], ["P", "2m", 0.2467, 0, 0.7326], ["P", "2n", 0.2582, 0.5, 0.2683]], "relaxed_in": "r²SCAN", "starting_structure": "a calculated one from the Alexandria database"}, "ground_state": {"method": "r²SCAN", "program": "our DFT code", "energy_above_hull_meV_per_atom": 5, "magnetic_order": "none"}, "notes_on_the_results": {"notes": ["Part of Y 4d lies far down, among the s bands, which pull its lower mark down to −9.8 eV, and can pull its centre too, which comes out at −3.71 eV, so neither is given as a value.", "Part of Sc 3d lies far down, among the s bands, which pull its lower mark down to −7.9 eV, and can pull its centre too, which comes out at −3.06 eV, so neither is given as a value.", "Part of Hf 5d lies far down, among the s bands, which pull its lower mark down to −9.3 eV, and can pull its centre too, which comes out at −3.82 eV, so neither is given as a value.", "Within 1.5 eV of the Fermi level the density of states, per eV and atom and averaged over about 0.1 eV, is highest (0.53) at the upper end of that range. Within 1.5 eV of the Fermi level it is lowest (0.095) at −0.95 eV."]}, "run_times": {"this_property": ["Our DFT code, r²SCAN single point with density of states (8 atoms, 324 k-points, 2,057-point k-mesh for the density of states): 28 s on 16 vCPUs (AMD EPYC)."]}}